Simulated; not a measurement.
{"formula": "BaZnOS", "space_group": "Cmcm", "property": "the gap in a hybrid that is tuned to an exact condition in this crystal", "method": {"name": "an optimally tuned hybrid, starting from the crystal as relaxed in r²SCAN", "program": "Our DFT code; Quantum ESPRESSO 7.5 and the patched development version 8.0dev_s227 for the tuning; Wannier90 4.0.3", "run_in": "an optimally tuned hybrid with spin–orbit coupling", "in_general": "It is a PBE-based variant of Wing et al.'s hybrid (arXiv:2012.03278). Exact exchange has a share 1/ε∞ at long range. At short range it is tuned until removing an electron from a valence Wannier function costs its level's depth. Elements beyond Ni bring spin–orbit coupling. On 16 simple solids' measured cells, ours missed measured gaps by 0.13 eV on average, 0.4 at worst, allowing for omitted zero-point motion. Quantum ESPRESSO gives the energies, Wannier90 the function, pydefect the images' term and our DFT code the bands. Our own scripts find the share and the function's level and spread, and take spin–orbit coupling and off-mesh edges from a simpler hybrid.", "caveats": ["With r²SCAN's permittivity in place of a hybrid's, this version's gaps lay 0.1 eV under the published method's on average in 16 solids, and 0.3 eV under at most."]}, "notes": ["The crystal as relaxed in r²SCAN was calculated, with no atom moved, in a hybrid based on PBE whose share of exact exchange changes smoothly with the distance between electrons, from one value to another, and is half-way at 1.3 Å. That distance, set by a range parameter of 0.2 per bohr, is held fixed. Quantum ESPRESSO and Wannier90 tuned the share, and our DFT code gave the bands."], "values": {"band_gap_by_the_optimally_tuned_hybrid_in_eV": 4.13, "excess_of_the_least_direct_gap_over_the_band_gap_by_the_optimally_tuned_hybrid_in_eV": 0.32, "tuned_share_of_exact_exchange_at_short_range_in_%": 31.3, "spread_of_the_Wannier_function_that_it's_tuned_on_in_Å²": 2.38}, "structure": {"cell": {"a": 3.954, "b": 12.904, "c": 6.124}, "sites": [["Ba", "4c", 0, 0.3926, 0.25], ["Zn", "4c", 0, 0.0971, 0.25], ["O", "4a", 0, 0, 0], ["S", "4c", 0, 0.6918, 0.25]], "relaxed_in": "r²SCAN", "starting_structure": "a measured one from the Crystallography Open Database"}, "notes_on_the_results": {"notes": ["At long range the share is 21.0%, the inverse of the electronic permittivity, which by perturbation theory in r²SCAN is 4.75, the mean of the principal values 4.44, 4.66 and 5.15.", "The share at short range was tuned on a Wannier function of the topmost isolated valence bands (11 per formula unit). Of the functions nearest to S, which make up 71% of the levels near the valence top, it had the highest mean level in a first trial. Its centre is at S, and its spread is 2.38 Å².", "In exact theory, taking an electron out of the highest filled level costs just that level's depth. A solid's bands are too spread out to show whether a hybrid obeys this, so it is asked of the function. In a cell of 32 atoms, with 0.51 eV added for the hole's periodic images, taking the electron out cost 0.07 eV more than the depth at a share of 28%, and 0.02 eV less than the depth at a share of 32%. A straight line through those gives the tuned share, 31.3%. An error of a tenth in the images' term would move that by 2.5 points.", "Band gap in the tuned hybrid, with spin–orbit coupling: 4.13 eV, indirect, from Γ to the zone-boundary point k = (0, 1, 0). The least direct gap is 4.45 eV, at Γ. Without the coupling the band gap is the same. Here k is in the reciprocal axes of the conventional cell."]}, "run_times": {"this_calculation": ["Our DFT code, r²SCAN DFPT permittivity and Born charges with their ground state (8 atoms, 120 k-points, further k-points of its own for the field's response): 15 s on 16 vCPUs (AMD EPYC).", "pydefect, image-charge correction: 2 s on 4 vCPUs (AMD EPYC).", "Our DFT code, PBE-based global hybrid single point (8 atoms, 72 k-points): 33 s on 16 vCPUs (Intel Xeon).", "Our DFT code, range-separated hybrid single point (8 atoms, 72 k-points): 27 s on 16 vCPUs (Intel Xeon).", "Our DFT code, r²SCAN+SOC single point with band energies (8 atoms, 48 k-points, with a search for the band edges over many further k-points): 7 s on 16 vCPUs (AMD EPYC).", "Our DFT code, PBE-based global hybrid+SOC single point (8 atoms, 72 k-points): 3.5 min on 16 vCPUs (Intel Xeon)."]}}